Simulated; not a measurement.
{"formula": "La2Pd12Si7", "space_group": "P-3", "property": "plasma frequency and Fermi velocity", "method": {"name": "r²SCAN", "program": "The DFT code and BoltzTraP2 26.3.1", "known_error": "In our tests on 28 metals, its plasma frequencies missed the measured ones by 13% in the median and were mostly too high, most of all in the magnets Fe and FeSn, at 1.7 and 2.6 times the measured."}, "notes": ["BoltzTraP2 interpolated the bands from 2474 irreducible k-points. The sums over the Fermi surface are at 300 K, without spin–orbit coupling. The plasma frequency is Drude's, unscreened. All electrons are taken to have one mean free path λ, which isn't calculated. Correlations that make electrons heavier are left out."], "values": {"plasma_frequency_eV": 2.46, "rms_fermi_velocity_1e5_m_per_s": 3.29, "resistivity_times_mean_free_path_1e-16_ohm_m2": 28.6, "lowest_plasma_frequency_eV": 2.22, "highest_plasma_frequency_eV": 2.88, "resistivity_times_mean_free_path_along_best_axis_1e-16_ohm_m2": 22.1, "resistivity_times_mean_free_path_along_worst_axis_1e-16_ohm_m2": 33.4}, "structure": {"cell": {"a": 9.992, "c": 3.924}, "sites": [["La", "2d", "1/3", "2/3", 0.2516], ["Pd", "6g", 0.059, 0.4384, 0.7484], ["Pd", "6g", 0.1119, 0.255, 0.2493], ["Si", "1a", 0, 0, 0], ["Si", "6g", 0.1107, 0.71, 0.7496]], "relaxed_in": "r²SCAN", "starting_structure": "a calculated one from the Alexandria database"}, "ground_state": {"method": "r²SCAN", "program": "dft", "energy_above_hull_meV_per_atom": 0, "magnetic_order": "none"}, "notes_on_the_results": {"notes": ["The plasma frequency is 2.22 eV in the ab plane and 2.88 along c, with a root mean square of 2.46. On their own k-mesh, these sums have 0.35 states per eV and atom at the Fermi level.", "The resistivity times λ is 33.4 × 10⁻¹⁶ Ω m² in the ab plane and 22.1 along c, with a harmonic mean of 28.6."]}, "run_times": {"this_property": ["r²SCAN single point with band energies, 13 runs (21 atoms, 144 k-points): from 17 s (bands at 55 k-points) to 88 s (bands at 618 k-points) on 16 vCPUs, summing to 12 min.", "BoltzTraP2, band interpolation and Boltzmann transport, 5 runs (21 atoms): from 3 s (8 bands, 55 irreducible k-points) to 33 s (10 bands, 2,474 irreducible k-points) on 4 vCPUs (AMD EPYC), summing to 51 s.", "Together these used 3.4 vCPU-hours."]}}